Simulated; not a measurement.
{"material": "C2/m TaAs₂(20-1) on Pm-3m ScPd₃(110)", "family": "joints between two conductors", "design": {"substrate": "ScPd3", "film": "TaAs2", "fit": 1}, "method": "One abrupt interface between two stoichiometric slabs in vacuum, at 0 K, with the film strained to the substrate. Indices are on the axes of each space group's standard setting. Each crystal was relaxed beforehand in r²SCAN+rVV10 in VASP. The learned potential PET-MAD ranked its faces and endings, and with D3 chose the arrangement, and but for magnetic metals and some other magnets set the film's thinning and inner displacements and each slab's far face, which DFT holds as they are. r²SCAN+rVV10 in our DFT code (PAW, 480 eV, dipole correction) relaxed up to 6 Å on each side of the interface, and the same atoms of each slab alone, for up to three pairs of endings. The values are those of the pair with the highest work of separation less the cost of its two cuts, which is the potential's less what the bare slabs gain in DFT.", "check_against_measurements": {"summary": "The works were compared with published values for 30 pairs. The 6 pairs of solid elements, whose values rest on estimated surface energies, were 0.27 J/m² off (root mean square), but the 24 of a metal on a carbide, nitride or boride, mostly measured as liquid drops and then raised by 28% (the median by which the solid metals' calculated surface energies exceed their liquids' measured surface tensions), were 1.3 J/m² too high on average, and their differences hardly beat predicting none (1.15 against 1.26 J/m²). The work functions of 41 faces, nearly all of elements, were 0.31 eV off, and 0.11 eV too low on average. Works between other compounds, and the distance, are unchecked. About a fifth of the library was added after this comparison: most of its magnets, ordered alloys and semimetals, every crystal of over 24 atoms, and those with Pr, Nd or a noble gas.", "properties": {"work of separation": {"bar": "missed, with an error in a change of 1.18 J/m², against a bar of 0.45 and 1.44 for predicting no change", "least_change_taken_as_resolved": "1.45 J/m²"}, "contact potential": {"bar": "missed, with an error in a change of 0.41 eV, against a bar of 0.30 and 0.82 for predicting no change", "least_change_taken_as_resolved": "0.45 eV"}}}, "warnings": ["Nothing tests how far the two crystals would react in time, or whether this interface could be grown. Other faces, endings or oxygen contents can give very different values."], "caution": "Some of these results are doubtful; see the notes after them.", "substrate": {"formula": "ScPd3", "space_group": "Pm-3m", "lattice_lengths_A": [3.966, 3.966, 3.966], "face": "(110)", "cells_in_the_ending": 1, "outer_planes_before_relaxing": "Pd₂, ScPd at 1.4 Å, Pd₂ at 2.8 Å", "on_the_relaxed_bare_face": "each element's outermost atom lies at a depth of 0.0 Å for Pd and 1.3 Å for Sc", "bare_work_function_eV": 4.52}, "film": {"formula": "TaAs2", "space_group": "C2/m", "lattice_lengths_A": [9.348, 3.406, 7.78], "face": "(20-1)", "cells_in_the_ending": 1, "outer_planes_before_relaxing": "As₂, Ta at 0.8 Å, Ta at 1.9 Å, As₂ at 2.6 Å", "on_the_relaxed_bare_face": "each element's outermost atom lies at a depth of 0.0 Å for As and 0.9 Å for Ta", "note": "The lattice lengths are the unstrained crystal's, and the bare levels the strained film's.", "bare_work_function_eV": 5.4}, "fit": "5 cells of TaAs₂(20-1) on 5 of ScPd₃(110), with [1-12] along [1-11], in 111.2 Å² and 190 atoms; the film is strained by −0.4% and −3.6% in the plane and +1.1% along its normal", "values": {"work_of_separation_J_per_m2": 2.74, "shortest_distance_across_A": 2.32, "contact_potential_eV": 0.89}, "standard_errors": {}, "definitions": {"work_of_separation_J_per_m2": "The energy to part the interface into two relaxed slabs, with the film still strained.", "shortest_distance_across_A": "The shortest distance between an atom of the substrate and one of the film.", "contact_potential_eV": "The film's work function less the substrate's, on the bare faces that join."}, "search": ["the learned potential PET-MAD, with D3's dispersion, relaxed 32 placings of 3 pairs of endings, and has a work of separation of 2.90 J/m² for this one", "ScPd₃ ends, before relaxing and in one cell of its face, in Pd₂, ScPd at 1.4 Å, Pd₂ at 2.8 Å", "TaAs₂ ends, before relaxing and in one cell of its face, in As₂, Ta at 0.8 Å, Ta at 1.9 Å, As₂ at 2.6 Å"], "other_endings": ["in the same DFT with ScPd₃ ending in Pd, ScPd at 1.4 Å, Pd₂ at 2.8 Å (the cut goes through a plane of Pd₂, and leaves it partly filled, with Pd), which ranks 0.24 J/m² behind: contact potential +1.24 eV and work of separation 2.68 J/m², with a bare work function of 4.16 eV for ScPd₃ and As–Pd nearest across (its joined cell's furthest atom, of As, moved 2.13 Å; less sure, for a rearranged joined cell)", "in the same DFT with ScPd₃ ending in ScPd, Pd₂ at 1.4 Å, ScPd at 2.8 Å, which ranks 0.35 J/m² behind: contact potential +1.64 eV and work of separation 2.38 J/m², with a bare work function of 3.76 eV for ScPd₃ and As–Pd nearest across (its joined cell's furthest atom, of As, moved 1.32 Å; less sure, for a rearranged joined cell)"], "bonding": "shortest distance across 2.32 Å (As–Pd, the film's atom first); contacts within 1.17 times their covalent radii and 0.7 Å of both atoms' shortest: As–Pd 16.2 per nm² at 2.32–2.94 Å, Ta–Pd 2.7 per nm² at 2.70–2.92 Å, As–Sc 0.9 per nm² at 3.09 Å", "structure": {"cell_A": [[3.966, 5.608, 0.0], [-11.897, 11.217, 0.0], [0.0, 0.0, 40.32]], "symbols": "Sc Pd Pd Pd Sc Pd Pd Pd Sc Pd Pd Pd Sc Pd Pd Pd Sc Pd Pd Pd Sc Pd Pd Pd Sc Pd Pd Pd Sc Pd Pd Pd Sc Pd Pd Pd Sc Pd Pd Pd Sc Pd Pd Pd Sc Pd Pd Pd Sc Pd Pd Pd Sc Pd Pd Pd Sc Pd Pd Pd Sc Pd Pd Pd Sc Pd Pd Pd Sc Pd Pd Pd Sc Pd Pd Pd Sc Pd Pd Pd Sc Pd Pd Pd Sc Pd Pd Pd Sc Pd Pd Pd Sc Pd Pd Pd Sc Pd Pd Pd As As Ta Ta As As As As Ta Ta As As As As Ta Ta As As As As Ta Ta As As As As Ta Ta As As As As Ta Ta As As As As Ta Ta As As As As Ta Ta As As As As Ta Ta As As As As Ta Ta As As As As Ta Ta As As As As Ta Ta As As As As Ta Ta As As As As Ta Ta As As As As Ta Ta As As", "substrate_atoms": 100, "positions_from_the_learned_potential_A": [[-7.93, 14.03, 7.03], [-11.9, 11.22, 6.95], [-9.91, 9.81, 8.19], [-5.95, 12.63, 8.19], [-7.93, 11.22, 9.66], [-7.93, 14.03, 9.64], [-5.95, 12.62, 11.04], [-9.91, 9.82, 11.04], [-7.93, 14.02, 12.43], [-7.93, 11.22, 12.43], [-9.91, 9.81, 13.84], [-5.95, 12.62, 13.84], [-7.91, 11.21, 15.21], [-7.94, 14.01, 15.18], [-5.95, 12.63, 16.63], [-9.95, 9.81, 16.51], [-7.99, 14.0, 17.88], [-7.97, 11.2, 17.9], [-9.96, 9.79, 19.13], [-6.22, 12.65, 19.42], [-3.96, 8.42, 7.03], [-3.96, 11.22, 6.95], [-1.98, 9.81, 8.19], [-1.98, 7.02, 8.19], [-3.97, 5.61, 9.66], [-3.97, 8.42, 9.64], [-1.98, 7.01, 11.04], [-1.98, 9.82, 11.04], [-3.97, 8.41, 12.43], [-3.97, 5.61, 12.43], [-1.98, 9.81, 13.84], [-1.98, 7.01, 13.84], [-3.96, 5.61, 15.28], [-3.94, 8.42, 15.24], [-1.99, 7.01, 16.66], [-1.98, 9.82, 16.68], [-3.94, 8.42, 18.07], [-3.95, 5.58, 18.12], [-2.04, 9.83, 19.49], [-1.88, 6.89, 19.44], [-7.93, 8.42, 7.03], [-7.93, 11.22, 6.95], [-5.95, 9.81, 8.19], [-5.95, 7.02, 8.19], [-3.97, 11.22, 9.66], [-7.93, 8.42, 9.64], [-5.95, 7.01, 11.04], [-5.95, 9.82, 11.04], [-7.93, 8.41, 12.43], [-3.97, 11.22, 12.43], [-5.95, 9.81, 13.84], [-5.95, 7.01, 13.84], [-3.95, 11.22, 15.26], [-7.91, 8.4, 15.25], [-5.91, 7.02, 16.64], [-5.91, 9.82, 16.61], [-7.95, 8.42, 18.05], [-3.96, 11.3, 18.04], [-5.93, 9.98, 19.32], [-5.94, 7.12, 19.39], [0.0, 2.81, 7.03], [0.0, 5.61, 6.95], [1.98, 4.2, 8.19], [-9.91, 12.63, 8.19], [-0.0, 0.0, 9.66], [0.0, 2.81, 9.64], [-9.91, 12.62, 11.04], [1.98, 4.21, 11.04], [-0.0, 2.8, 12.43], [0.0, 0.0, 12.43], [1.98, 4.21, 13.84], [-9.91, 12.62, 13.84], [3.94, 5.62, 15.21], [-0.01, 2.82, 15.23], [-9.94, 12.6, 16.58], [1.98, 4.21, 16.6], [0.08, 2.74, 18.02], [3.95, 5.62, 17.96], [2.12, 4.13, 19.44], [-9.87, 12.55, 19.39], [0.0, 8.42, 7.03], [-3.96, 5.61, 6.95], [-1.98, 4.2, 8.19], [1.98, 7.02, 8.19], [-0.0, 5.61, 9.66], [0.0, 8.42, 9.64], [1.98, 7.01, 11.04], [-1.98, 4.21, 11.04], [0.0, 8.41, 12.43], [-0.0, 5.61, 12.43], [-1.98, 4.21, 13.84], [1.98, 7.01, 13.84], [-0.01, 5.62, 15.24], [-0.01, 8.42, 15.26], [1.97, 7.03, 16.61], [-1.98, 4.2, 16.65], [0.01, 8.44, 18.1], [0.04, 5.57, 17.98], [-1.78, 4.11, 19.4], [1.96, 6.93, 19.35], [-9.58, 10.07, 33.37], [-6.91, 12.17, 33.2], [-7.87, 14.48, 32.46], [-7.68, 10.32, 31.4], [-8.61, 12.66, 30.76], [-5.98, 14.69, 30.53], [-7.79, 10.09, 28.67], [-8.34, 13.24, 28.46], [-6.09, 14.47, 27.84], [-9.07, 11.4, 26.71], [-6.82, 12.63, 26.1], [-7.38, 15.79, 25.87], [-9.17, 11.21, 24.02], [-6.57, 13.21, 23.76], [-7.49, 15.55, 23.13], [-7.24, 11.37, 22.05], [-8.09, 13.69, 20.92], [-9.5, 10.21, 21.38], [3.11, 5.58, 33.37], [-10.08, 13.3, 33.2], [0.85, 4.39, 32.46], [-10.85, 11.44, 31.4], [0.11, 2.57, 30.76], [2.74, 4.59, 30.53], [-10.96, 11.21, 28.67], [0.38, 3.14, 28.46], [2.64, 4.37, 27.84], [-0.35, 1.31, 26.71], [-9.99, 13.75, 26.1], [1.34, 5.69, 25.86], [-0.47, 1.07, 23.99], [2.17, 3.13, 23.76], [1.22, 5.44, 23.09], [-10.45, 12.54, 22.09], [0.41, 3.62, 21.14], [3.2, 5.74, 21.2], [-0.06, 6.7, 33.37], [-1.36, 3.2, 33.2], [-2.32, 5.51, 32.46], [1.84, 6.96, 31.4], [-3.06, 3.69, 30.76], [-0.43, 5.71, 30.53], [1.73, 6.72, 28.67], [-2.79, 4.26, 28.46], [-0.54, 5.49, 27.84], [0.44, 8.04, 26.71], [-1.27, 3.66, 26.1], [-1.83, 6.81, 25.87], [0.34, 7.77, 24.01], [-1.01, 4.24, 23.75], [-1.95, 6.58, 23.15], [-1.76, 2.41, 22.05], [-2.79, 4.76, 21.45], [0.01, 6.89, 21.12], [-3.23, 7.83, 33.37], [-4.53, 4.32, 33.2], [-5.49, 6.63, 32.46], [-1.33, 8.08, 31.4], [-2.27, 10.42, 30.76], [-3.6, 6.84, 30.53], [-1.44, 7.85, 28.67], [-2.0, 10.99, 28.46], [-3.71, 6.62, 27.84], [-2.73, 9.16, 26.71], [-4.44, 4.78, 26.1], [-5.0, 7.92, 25.89], [-2.84, 8.94, 24.03], [-4.18, 5.34, 23.81], [-5.08, 7.68, 23.22], [-0.98, 9.12, 22.12], [-5.88, 5.84, 21.45], [-3.25, 7.97, 21.17], [-6.41, 8.95, 33.37], [-3.74, 11.05, 33.2], [-4.7, 13.36, 32.46], [-4.5, 9.2, 31.4], [-5.44, 11.54, 30.76], [-6.78, 7.96, 30.53], [-4.61, 8.97, 28.67], [-5.17, 12.12, 28.46], [-6.88, 7.74, 27.84], [-5.9, 10.28, 26.71], [-3.65, 11.51, 26.1], [-8.18, 9.04, 25.9], [-5.99, 10.07, 24.03], [-3.38, 12.07, 23.8], [-8.26, 8.83, 23.23], [-4.16, 10.26, 22.07], [-4.93, 12.62, 21.42], [-6.43, 8.89, 21.33]], "relaxed_positions_A": [[-7.93, 14.03, 7.03], [-11.9, 11.22, 6.95], [-9.91, 9.81, 8.19], [-5.95, 12.63, 8.19], [-7.93, 11.22, 9.66], [-7.93, 14.03, 9.64], [-5.95, 12.62, 11.04], [-9.91, 9.82, 11.04], [-7.93, 14.02, 12.43], [-7.93, 11.22, 12.43], [-9.91, 9.81, 13.84], [-5.95, 12.62, 13.84], [-7.92, 11.21, 15.22], [-7.95, 14.01, 15.19], [-5.97, 12.62, 16.65], [-9.96, 9.81, 16.53], [-8.01, 14.0, 17.89], [-8.0, 11.21, 17.96], [-9.98, 9.81, 19.16], [-6.2, 12.65, 19.42], [-3.96, 8.42, 7.03], [-3.96, 11.22, 6.95], [-1.98, 9.81, 8.19], [-1.98, 7.02, 8.19], [-3.97, 5.61, 9.66], [-3.97, 8.42, 9.64], [-1.98, 7.01, 11.04], [-1.98, 9.82, 11.04], [-3.97, 8.41, 12.43], [-3.97, 5.61, 12.43], [-1.98, 9.81, 13.84], [-1.98, 7.01, 13.84], [-3.97, 5.61, 15.27], [-3.95, 8.42, 15.25], [-2.0, 7.01, 16.67], [-1.99, 9.82, 16.69], [-3.95, 8.43, 18.04], [-3.97, 5.57, 18.14], [-2.03, 9.8, 19.51], [-1.91, 6.88, 19.46], [-7.93, 8.42, 7.03], [-7.93, 11.22, 6.95], [-5.95, 9.81, 8.19], [-5.95, 7.02, 8.19], [-3.97, 11.22, 9.66], [-7.93, 8.42, 9.64], [-5.95, 7.01, 11.04], [-5.95, 9.82, 11.04], [-7.93, 8.41, 12.43], [-3.97, 11.22, 12.43], [-5.95, 9.81, 13.84], [-5.95, 7.01, 13.84], [-3.96, 11.22, 15.27], [-7.92, 8.4, 15.26], [-5.91, 7.02, 16.66], [-5.93, 9.82, 16.63], [-7.95, 8.43, 18.03], [-3.96, 11.3, 18.06], [-5.95, 9.99, 19.34], [-5.94, 7.14, 19.4], [0.0, 2.81, 7.03], [0.0, 5.61, 6.95], [1.98, 4.2, 8.19], [-9.91, 12.63, 8.19], [-0.0, 0.0, 9.66], [0.0, 2.81, 9.64], [-9.91, 12.62, 11.04], [1.98, 4.21, 11.04], [0.0, 2.8, 12.43], [0.0, 0.0, 12.43], [1.98, 4.21, 13.84], [-9.91, 12.62, 13.84], [3.94, 5.62, 15.21], [-0.01, 2.82, 15.23], [-9.95, 12.61, 16.59], [1.97, 4.21, 16.61], [0.05, 2.77, 17.97], [3.94, 5.64, 17.98], [2.12, 4.15, 19.43], [-9.95, 12.59, 19.41], [0.0, 8.42, 7.03], [-3.96, 5.61, 6.95], [-1.98, 4.2, 8.19], [1.98, 7.02, 8.19], [-0.0, 5.61, 9.66], [0.0, 8.42, 9.64], [1.98, 7.01, 11.04], [-1.98, 4.21, 11.04], [0.0, 8.41, 12.43], [0.0, 5.61, 12.43], [-1.98, 4.21, 13.84], [1.98, 7.01, 13.84], [-0.02, 5.62, 15.24], [-0.02, 8.42, 15.26], [1.96, 7.03, 16.61], [-1.99, 4.21, 16.65], [-0.01, 8.41, 18.07], [0.03, 5.58, 18.0], [-1.85, 4.09, 19.37], [1.99, 6.93, 19.38], [-9.54, 10.06, 33.41], [-6.87, 12.17, 33.24], [-7.83, 14.48, 32.5], [-7.63, 10.32, 31.44], [-8.57, 12.66, 30.8], [-5.94, 14.68, 30.57], [-7.74, 10.08, 28.71], [-8.3, 13.23, 28.49], [-6.05, 14.46, 27.88], [-9.03, 11.4, 26.75], [-6.78, 12.62, 26.13], [-7.34, 15.77, 25.91], [-9.13, 11.2, 24.02], [-6.51, 13.19, 23.78], [-7.44, 15.51, 23.16], [-7.21, 11.37, 22.07], [-8.09, 13.66, 20.96], [-9.45, 10.15, 21.39], [3.15, 5.58, 33.41], [-10.04, 13.29, 33.24], [0.9, 4.38, 32.5], [-10.8, 11.44, 31.44], [0.16, 2.56, 30.8], [2.79, 4.59, 30.57], [-10.91, 11.21, 28.71], [0.43, 3.14, 28.49], [2.68, 4.37, 27.88], [-0.31, 1.3, 26.75], [-9.95, 13.75, 26.13], [1.39, 5.67, 25.9], [-0.43, 1.06, 23.99], [2.19, 3.1, 23.77], [1.27, 5.42, 23.12], [-10.41, 12.51, 22.06], [0.43, 3.56, 21.14], [3.21, 5.68, 21.23], [-0.02, 6.7, 33.41], [-1.32, 3.2, 33.24], [-2.28, 5.5, 32.5], [1.89, 6.95, 31.44], [-3.01, 3.68, 30.8], [-0.39, 5.71, 30.57], [1.78, 6.72, 28.71], [-2.75, 4.26, 28.49], [-0.49, 5.49, 27.88], [0.49, 8.03, 26.75], [-1.22, 3.65, 26.13], [-1.79, 6.8, 25.91], [0.39, 7.78, 24.02], [-0.98, 4.22, 23.77], [-1.89, 6.58, 23.19], [-1.74, 2.41, 22.05], [-2.74, 4.76, 21.46], [0.03, 6.87, 21.15], [-3.19, 7.82, 33.41], [-4.49, 4.32, 33.24], [-5.45, 6.63, 32.5], [-1.29, 8.07, 31.44], [-2.22, 10.41, 30.8], [-3.56, 6.83, 30.57], [-1.4, 7.84, 28.71], [-1.95, 10.99, 28.49], [-3.67, 6.61, 27.88], [-2.68, 9.15, 26.75], [-4.4, 4.77, 26.13], [-4.96, 7.91, 25.93], [-2.78, 8.94, 24.04], [-4.13, 5.34, 23.84], [-5.04, 7.67, 23.24], [-0.93, 9.13, 22.13], [-5.84, 5.83, 21.45], [-3.18, 7.98, 21.22], [-6.36, 8.94, 33.41], [-3.7, 11.05, 33.24], [-4.66, 13.36, 32.5], [-4.46, 9.2, 31.44], [-5.39, 11.53, 30.8], [-6.73, 7.95, 30.57], [-4.57, 8.96, 28.71], [-5.13, 12.11, 28.49], [-6.84, 7.73, 27.88], [-5.86, 10.28, 26.75], [-3.6, 11.5, 26.13], [-8.13, 9.03, 25.94], [-5.95, 10.07, 24.04], [-3.33, 12.07, 23.83], [-8.21, 8.81, 23.26], [-4.11, 10.25, 22.1], [-4.91, 12.58, 21.42], [-6.37, 8.9, 21.35]], "largest_force_eV_per_A": 0.071}, "notes_on_the_results": {"warnings": ["TaAs₂ has few states at its Fermi level, which its faces, strain or doping can therefore move, and it's calculated without spin–orbit coupling."]}, "run_times": ["structure search with the learned potential PET-MAD and D3 (190 atoms): 651 s on 16 vCPUs (AMD EPYC).", "r²SCAN+rVV10 relaxation of a slab in our DFT code, 7 runs (90 to 190 atoms): 112 to 3,725 s each on 16 vCPUs (AMD EPYC, Intel Xeon).", "r²SCAN+rVV10 single point of a slab in our DFT code, 3 runs (190 atoms): 426 to 607 s each on 60 vCPUs (AMD EPYC, Intel Xeon).", "r²SCAN+rVV10 single point of a slab in our DFT code, 4 runs (90 to 100 atoms): 156 to 365 s each on 16 vCPUs (AMD EPYC)."]}